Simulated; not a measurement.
{"material": "amorphous Ga₀.₆Zr₀.₄O₁.₇ on Si", "family": "amorphous insulators on silicon, germanium and other cubic channels", "design": {"channel": "Si", "host": "Ga", "guest": "Zr", "share": 0.4, "nitrogen": 0}, "what": "one periodic stack of amorphous Ga₀.₆Zr₀.₄O₁.₇ and Si(001), with two interfaces", "formula": "Ga28Zr19O96Si88", "method": "A stack is periodic, with two abrupt interfaces on Si(001), and has no native oxide, interlayer, hydrogen or fixed charge. The insulator has just enough extra anions to take the electrons of the faces' cut bonds. The insulator was melted and quenched between the faces by the learned potential PET-MAD, with every mass set to 25 u, under restraints that keep the channel whole, its back bonds free of anions, the anions apart and the film unpolarised. Then r²SCAN relaxed it for up to about eight steps at one k-point, with the channel's inner planes held, and lined up the two sides by the potentials at their atoms. The insulator's edges are medians over 6 cells of the glass alone, which PET-MAD quenched and r²SCAN relaxed. They are from PBE0 with 1/ε∞ of exact exchange, in one snapshot of PET-MAD's zero-point and 300 K vibrations. The channel's edges are HSE06's at r²SCAN's lattice, with the valence edge raised as spin–orbit coupling raises r²SCAN's. The code is our DFT code, but for the channel's lattice and spin–orbit shift and the glass's ε∞, which are VASP's.", "check_against_measurements": {"summary": "This method failed its check, against internal photoemission from one group on 12 channels and photoemission from seven groups on silicon. Between channels, a change in the insulator's conduction edge over the channel's valence edge was 0.68 eV off (root mean square), where 0.5 was allowed and predicting no change gives 0.70. A change of insulator was 0.69 eV off for electrons, against 0.64, and 0.87 for holes, against 0.92. Without silica, both were about twice as far off as predicting no change. Against internal photoemission, the conduction edges of insulators other than silica lay 0.5 eV too low on silicon, on average, and 0.5 eV too high on germanium. Barriers for holes were 0.7 eV too high on average, and Al₂O₃'s and HfO₂'s on silicon 0.9 to 2.3 eV too high. Nine of the alloy channels weren't compared, SiGe among them. The channel's gap, which the barrier for electrons subtracts, is unchecked, as are the density, the permittivity and the bonds.", "properties": {}}, "caveats": ["The potential feels no long-range field, and it sets where the ions near the interface end up, and so the interface's dipole. Melting eight pairs again in r²SCAN moved their mean barriers by up to 0.7 eV, and the standard errors leave that out.", "A stack has a gap if r²SCAN gives it over 0.3 eV at its one k-point. The others are averaged in, and the mean is unsound if they are the majority.", "By our own rule, a cell is partly crystallised if its cations' strongest Bragg peak is over half a perfect crystal's. Glassy ones have 0.15 to 0.4 of it, and some lie between.", "The hybrid's gaps of these glasses can miss those of real films by about 2 eV either way. Silica's is 9.9 eV against a measured 8.9 (Afanas'ev and Stesmans, 2000)."], "this_stack": {"electron_barrier_ev": -0.147, "hole_barrier_ev": 4.318, "r2scan_gap_at_one_k_point_ev": 0.34}, "mean_of_all_stacks": {"electron_barrier_ev": -0.024, "hole_barrier_ev": 4.195, "percent_with_a_gap": 70.0}, "partly_crystallised": false, "strongest_bragg_peak_of_the_cations": 0.354, "mean_atom_of_the_channel_faces": {"bonds_to_insulator_anions": 2.0, "bonds_to_insulator_cations": 0.0, "bonds_along_the_face": 0.0, "share_with_under_four_bonds": 0.0}, "largest_force_left_ev_angstrom": 0.108, "quench_ps": 14.1, "structure_from_learned_potential": {"lattice_angstrom": [[10.88, 0.0, 0.0], [0.0, 10.88, 0.0], [0.0, 0.0, 31.914]], "sites_fractional": [["Si", 0.9911, 0.9751, 0.427], ["Si", 0.2704, 0.2777, 0.423], ["Si", 0.9823, 0.4775, 0.4265], ["Si", 0.2857, 0.7513, 0.433], ["Si", 0.4657, 0.9846, 0.4293], ["Si", 0.7786, 0.2654, 0.4255], ["Si", 0.501, 0.4601, 0.4301], ["Si", 0.7779, 0.7757, 0.4284], ["Si", 0.1265, 0.3813, 0.3817], ["Si", 0.3683, 0.1222, 0.3831], ["Si", 0.1335, 0.8591, 0.3877], ["Si", 0.3933, 0.6176, 0.3881], ["Si", 0.6347, 0.3669, 0.3821], ["Si", 0.8834, 0.1192, 0.3844], ["Si", 0.6253, 0.8816, 0.3886], ["Si", 0.8746, 0.6248, 0.3854], ["Si", 0.0025, 0.2497, 0.341], ["Si", 0.2444, 0.9947, 0.3419], ["Si", 0.0021, 0.747, 0.3423], ["Si", 0.2565, 0.5069, 0.342], ["Si", 0.4999, 0.2458, 0.3412], ["Si", 0.7487, 0.0014, 0.3425], ["Si", 0.5058, 0.7512, 0.3436], ["Si", 0.7503, 0.5028, 0.3411], ["Si", 0.125, 0.125, 0.2983], ["Si", 0.375, 0.375, 0.2983], ["Si", 0.125, 0.625, 0.2983], ["Si", 0.375, 0.875, 0.2983], ["Si", 0.625, 0.125, 0.2983], ["Si", 0.875, 0.375, 0.2983], ["Si", 0.625, 0.625, 0.2983], ["Si", 0.875, 0.875, 0.2983], ["Si", 0.0, 0.0, 0.2557], ["Si", 0.25, 0.25, 0.2557], ["Si", 0.0, 0.5, 0.2557], ["Si", 0.25, 0.75, 0.2557], ["Si", 0.5, 0.0, 0.2557], ["Si", 0.75, 0.25, 0.2557], ["Si", 0.5, 0.5, 0.2557], ["Si", 0.75, 0.75, 0.2557], ["Si", 0.125, 0.375, 0.2131], ["Si", 0.375, 0.125, 0.2131], ["Si", 0.125, 0.875, 0.2131], ["Si", 0.375, 0.625, 0.2131], ["Si", 0.625, 0.375, 0.2131], ["Si", 0.875, 0.125, 0.2131], ["Si", 0.625, 0.875, 0.2131], ["Si", 0.875, 0.625, 0.2131], ["Si", 0.0, 0.25, 0.1705], ["Si", 0.25, 0.0, 0.1705], ["Si", 0.0, 0.75, 0.1705], ["Si", 0.25, 0.5, 0.1705], ["Si", 0.5, 0.25, 0.1705], ["Si", 0.75, 0.0, 0.1705], ["Si", 0.5, 0.75, 0.1705], ["Si", 0.75, 0.5, 0.1705], ["Si", 0.125, 0.125, 0.1278], ["Si", 0.375, 0.375, 0.1278], ["Si", 0.125, 0.625, 0.1278], ["Si", 0.375, 0.875, 0.1278], ["Si", 0.625, 0.125, 0.1278], ["Si", 0.875, 0.375, 0.1278], ["Si", 0.625, 0.625, 0.1278], ["Si", 0.875, 0.875, 0.1278], ["Si", 0.004, 0.9939, 0.084], ["Si", 0.248, 0.2507, 0.0858], ["Si", 0.9954, 0.5047, 0.0829], ["Si", 0.243, 0.7558, 0.0835], ["Si", 0.4986, 0.0023, 0.0846], ["Si", 0.7512, 0.2492, 0.0849], ["Si", 0.4997, 0.501, 0.0871], ["Si", 0.7529, 0.7496, 0.0834], ["Si", 0.1237, 0.377, 0.0433], ["Si", 0.3672, 0.1223, 0.0424], ["Si", 0.1216, 0.8729, 0.0343], ["Si", 0.3757, 0.63, 0.0463], ["Si", 0.6224, 0.3753, 0.0445], ["Si", 0.8775, 0.1209, 0.044], ["Si", 0.6314, 0.8852, 0.0428], ["Si", 0.8706, 0.6229, 0.0354], ["Si", 0.018, 0.2291, 0.0032], ["Si", 0.2299, 0.0259, 0.9933], ["Si", 0.9656, 0.7728, 0.9888], ["Si", 0.2723, 0.4864, 0.0046], ["Si", 0.4729, 0.2729, 0.0048], ["Si", 0.7697, 0.9936, 0.9967], ["Si", 0.5181, 0.7406, 0.0059], ["Si", 0.7105, 0.5159, 0.9968], ["O", 0.2679, 0.0045, 0.8502], ["Ga", 0.5051, 0.8674, 0.682], ["O", 0.3694, 0.2269, 0.7093], ["O", 0.2813, 0.9861, 0.9482], ["Ga", 0.2878, 0.6328, 0.5299], ["O", 0.9851, 0.729, 0.9387], ["Ga", 0.3782, 0.896, 0.7706], ["O", 0.3806, 0.2109, 0.6133], ["O", 0.6227, 0.2488, 0.6653], ["Zr", 0.0876, 0.1784, 0.5069], ["O", 0.7149, 0.4538, 0.9506], ["Ga", 0.5134, 0.0767, 0.5259], ["O", 0.1088, 0.9157, 0.7031], ["O", 0.8858, 0.5797, 0.5419], ["O", 0.4079, 0.7274, 0.5524], ["O", 0.9112, 0.8402, 0.544], ["Ga", 0.88, 0.2767, 0.5641], ["O", 0.7327, 0.8138, 0.8258], ["O", 0.9437, 0.9267, 0.8641], ["Ga", 0.0399, 0.9772, 0.6486], ["O", 0.5106, 0.2268, 0.9595], ["Ga", 0.3452, 0.5495, 0.9156], ["O", 0.0504, 0.4739, 0.8972], ["Zr", 0.8088, 0.9933, 0.5584], ["O", 0.3223, 0.4713, 0.5456], ["Ga", 0.4648, 0.179, 0.6638], ["Ga", 0.805, 0.7175, 0.5226], ["Ga", 0.2631, 0.5269, 0.6692], ["O", 0.881, 0.3319, 0.8517], ["Zr", 0.4333, 0.2058, 0.775], ["O", 0.615, 0.2419, 0.757], ["O", 0.4624, 0.8037, 0.9641], ["Zr", 0.9914, 0.3095, 0.9029], ["Zr", 0.844, 0.7871, 0.8804], ["O", 0.2998, 0.0254, 0.6607], ["Ga", 0.0033, 0.2866, 0.7739], ["O", 0.2745, 0.2605, 0.8129], ["O", 0.1108, 0.9064, 0.6023], ["O", 0.7319, 0.7197, 0.473], ["O", 0.449, 0.3937, 0.7873], ["O", 0.7604, 0.0744, 0.8319], ["Ga", 0.0771, 0.6362, 0.9003], ["Zr", 0.2785, 0.047, 0.5983], ["O", 0.4076, 0.4184, 0.8842], ["O", 0.8797, 0.9225, 0.7692], ["O", 0.5329, 0.1401, 0.8219], ["O", 0.3983, 0.4671, 0.6404], ["O", 0.8332, 0.2977, 0.7723], ["Zr", 0.7277, 0.3281, 0.7166], ["O", 0.5329, 0.7722, 0.6352], ["O", 0.8924, 0.381, 0.6128], ["Zr", 0.698, 0.7559, 0.7661], ["Zr", 0.7331, 0.0847, 0.6545], ["Ga", 0.5592, 0.5058, 0.6523], ["O", 0.2576, 0.6839, 0.4766], ["O", 0.2414, 0.6763, 0.8923], ["O", 0.3127, 0.5355, 0.7281], ["O", 0.2052, 0.2464, 0.4672], ["O", 0.2719, 0.5589, 0.8195], ["Zr", 0.7009, 0.2537, 0.8208], ["Ga", 0.6363, 0.3318, 0.5027], ["O", 0.949, 0.2859, 0.9629], ["Ga", 0.5338, 0.7727, 0.9141], ["O", 0.5497, 0.0287, 0.6687], ["Zr", 0.4263, 0.3702, 0.5794], ["O", 0.8918, 0.44, 0.7038], ["O", 0.6768, 0.44, 0.8314], ["O", 0.5174, 0.0331, 0.8965], ["O", 0.0415, 0.4594, 0.7792], ["Ga", 0.2111, 0.7679, 0.7033], ["O", 0.7927, 0.1442, 0.5999], ["O", 0.0415, 0.5343, 0.4684], ["O", 0.6766, 0.8491, 0.9007], ["O", 0.5667, 0.4644, 0.4764], ["O", 0.4837, 0.062, 0.4717], ["O", 0.7522, 0.3718, 0.5431], ["O", 0.3706, 0.8325, 0.7154], ["Zr", 0.2165, 0.1148, 0.7081], ["O", 0.5548, 0.652, 0.7695], ["O", 0.5082, 0.606, 0.9107], ["O", 0.6878, 0.694, 0.5654], ["O", 0.5852, 0.4646, 0.7082], ["O", 0.4312, 0.8289, 0.8697], ["O", 0.4297, 0.9867, 0.5686], ["O", 0.1957, 0.1304, 0.5528], ["Ga", 0.4748, 0.5195, 0.7494], ["O", 0.0868, 0.1397, 0.6502], ["Ga", 0.9403, 0.5778, 0.7351], ["O", 0.8227, 0.6034, 0.7782], ["O", 0.6574, 0.8267, 0.7058], ["O", 0.0831, 0.2396, 0.725], ["Ga", 0.9163, 0.0128, 0.8164], ["O", 0.0484, 0.0391, 0.4681], ["O", 0.1396, 0.4182, 0.6621], ["O", 0.7293, 0.9175, 0.6135], ["O", 0.3774, 0.3847, 0.9941], ["O", 0.9141, 0.1306, 0.5344], ["O", 0.7108, 0.5854, 0.6466], ["O", 0.885, 0.3668, 0.44], ["Ga", 0.1785, 0.1398, 0.8405], ["O", 0.9173, 0.7113, 0.62], ["Zr", 0.6073, 0.9604, 0.8423], ["O", 0.7106, 0.2211, 0.4683], ["O", 0.7662, 0.5935, 0.8816], ["Zr", 0.8637, 0.5167, 0.8342], ["O", 0.5414, 0.9045, 0.7857], ["O", 0.127, 0.2081, 0.8888], ["O", 0.2368, 0.5415, 0.9587], ["O", 0.123, 0.1311, 0.9872], ["Zr", 0.9978, 0.317, 0.6663], ["O", 0.8416, 0.2015, 0.6879], ["O", 0.0958, 0.6692, 0.7376], ["Ga", 0.0323, 0.7602, 0.5812], ["O", 0.8832, 0.8777, 0.4419], ["O", 0.3836, 0.3682, 0.4356], ["O", 0.0344, 0.1391, 0.8059], ["O", 0.269, 0.7894, 0.7921], ["O", 0.7268, 0.0695, 0.9563], ["O", 0.312, 0.0534, 0.7604], ["O", 0.6562, 0.2691, 0.8872], ["Ga", 0.0327, 0.5115, 0.5242], ["Ga", 0.34, 0.4072, 0.8326], ["Ga", 0.1869, 0.5582, 0.7697], ["Zr", 0.6282, 0.4605, 0.8943], ["Zr", 0.7688, 0.5145, 0.5878], ["O", 0.6451, 0.9644, 0.5346], ["O", 0.1238, 0.6397, 0.5527], ["O", 0.8848, 0.9478, 0.6717], ["Zr", 0.7694, 0.7637, 0.6521], ["O", 0.9754, 0.6672, 0.8531], ["O", 0.5876, 0.4511, 0.5956], ["O", 0.0239, 0.3449, 0.5355], ["O", 0.6191, 0.6355, 0.9918], ["O", 0.3763, 0.8692, 0.4417], ["O", 0.868, 0.7249, 0.7103], ["O", 0.52, 0.2455, 0.5371], ["Ga", 0.6113, 0.1477, 0.9252], ["Ga", 0.9493, 0.8726, 0.7225], ["Ga", 0.3536, 0.9834, 0.8976], ["O", 0.8639, 0.8827, 0.9811], ["Zr", 0.5427, 0.8152, 0.5746], ["Ga", 0.3064, 0.7315, 0.8425], ["O", 0.2247, 0.6839, 0.6558]]}, "structure_after_r2scan": {"lattice_angstrom": [[10.88, 0.0, 0.0], [0.0, 10.88, 0.0], [0.0, 0.0, 31.914]], "sites_fractional": [["Si", 0.9915, 0.9755, 0.4261], ["Si", 0.2727, 0.2791, 0.4221], ["Si", 0.9838, 0.4798, 0.4244], ["Si", 0.2892, 0.7545, 0.4328], ["Si", 0.4691, 0.9862, 0.4277], ["Si", 0.7818, 0.267, 0.4247], ["Si", 0.5021, 0.4615, 0.429], ["Si", 0.7775, 0.7777, 0.4266], ["Si", 0.1285, 0.3822, 0.3813], ["Si", 0.369, 0.123, 0.3828], ["Si", 0.1355, 0.8597, 0.3883], ["Si", 0.3944, 0.6192, 0.3885], ["Si", 0.6356, 0.3667, 0.382], ["Si", 0.8848, 0.1197, 0.3843], ["Si", 0.626, 0.883, 0.3877], ["Si", 0.8741, 0.626, 0.3846], ["Si", 0.0034, 0.2505, 0.3408], ["Si", 0.245, 0.9949, 0.3417], ["Si", 0.0034, 0.7485, 0.3421], ["Si", 0.2581, 0.508, 0.3417], ["Si", 0.5006, 0.2464, 0.3409], ["Si", 0.7502, 0.0025, 0.3419], ["Si", 0.5057, 0.7519, 0.3431], ["Si", 0.7503, 0.5023, 0.3406], ["Si", 0.125, 0.125, 0.2983], ["Si", 0.375, 0.375, 0.2983], ["Si", 0.125, 0.625, 0.2983], ["Si", 0.375, 0.875, 0.2983], ["Si", 0.625, 0.125, 0.2983], ["Si", 0.875, 0.375, 0.2983], ["Si", 0.625, 0.625, 0.2983], ["Si", 0.875, 0.875, 0.2983], ["Si", 0.0, 0.0, 0.2557], ["Si", 0.25, 0.25, 0.2557], ["Si", 0.0, 0.5, 0.2557], ["Si", 0.25, 0.75, 0.2557], ["Si", 0.5, 0.0, 0.2557], ["Si", 0.75, 0.25, 0.2557], ["Si", 0.5, 0.5, 0.2557], ["Si", 0.75, 0.75, 0.2557], ["Si", 0.125, 0.375, 0.2131], ["Si", 0.375, 0.125, 0.2131], ["Si", 0.125, 0.875, 0.2131], ["Si", 0.375, 0.625, 0.2131], ["Si", 0.625, 0.375, 0.2131], ["Si", 0.875, 0.125, 0.2131], ["Si", 0.625, 0.875, 0.2131], ["Si", 0.875, 0.625, 0.2131], ["Si", 0.0, 0.25, 0.1705], ["Si", 0.25, 0.0, 0.1705], ["Si", 0.0, 0.75, 0.1705], ["Si", 0.25, 0.5, 0.1705], ["Si", 0.5, 0.25, 0.1705], ["Si", 0.75, 0.0, 0.1705], ["Si", 0.5, 0.75, 0.1705], ["Si", 0.75, 0.5, 0.1705], ["Si", 0.125, 0.125, 0.1278], ["Si", 0.375, 0.375, 0.1278], ["Si", 0.125, 0.625, 0.1278], ["Si", 0.375, 0.875, 0.1278], ["Si", 0.625, 0.125, 0.1278], ["Si", 0.875, 0.375, 0.1278], ["Si", 0.625, 0.625, 0.1278], ["Si", 0.875, 0.875, 0.1278], ["Si", 0.0032, 0.9946, 0.084], ["Si", 0.2491, 0.2498, 0.0856], ["Si", 0.9962, 0.5038, 0.0833], ["Si", 0.2434, 0.7552, 0.0836], ["Si", 0.4983, 0.0032, 0.0842], ["Si", 0.7505, 0.2492, 0.0848], ["Si", 0.4984, 0.5012, 0.0868], ["Si", 0.7521, 0.75, 0.0835], ["Si", 0.1225, 0.375, 0.0432], ["Si", 0.3683, 0.124, 0.0408], ["Si", 0.1223, 0.8735, 0.0344], ["Si", 0.3724, 0.6284, 0.0452], ["Si", 0.6208, 0.375, 0.0442], ["Si", 0.8762, 0.1202, 0.0433], ["Si", 0.6295, 0.8835, 0.0423], ["Si", 0.8704, 0.6219, 0.036], ["Si", 0.0191, 0.2269, 0.0033], ["Si", 0.2292, 0.0254, 0.9936], ["Si", 0.9661, 0.7714, 0.9914], ["Si", 0.2675, 0.4846, 0.004], ["Si", 0.4717, 0.2772, 0.0034], ["Si", 0.7703, 0.989, 0.997], ["Si", 0.5168, 0.7378, 0.0058], ["Si", 0.7103, 0.5167, 0.9981], ["O", 0.2757, 0.0039, 0.8507], ["Ga", 0.5126, 0.8688, 0.6834], ["O", 0.3752, 0.222, 0.7092], ["O", 0.2801, 0.9837, 0.9481], ["Ga", 0.2917, 0.6376, 0.5305], ["O", 0.9892, 0.724, 0.941], ["Ga", 0.3847, 0.8917, 0.7722], ["O", 0.3864, 0.2122, 0.6134], ["O", 0.6297, 0.2511, 0.6648], ["Zr", 0.089, 0.1794, 0.5055], ["O", 0.719, 0.4523, 0.9516], ["Ga", 0.5222, 0.081, 0.5237], ["O", 0.1131, 0.9089, 0.7045], ["O", 0.889, 0.5838, 0.5399], ["O", 0.4066, 0.7348, 0.5557], ["O", 0.9111, 0.8396, 0.5435], ["Ga", 0.8833, 0.2824, 0.5633], ["O", 0.7381, 0.8129, 0.8276], ["O", 0.9436, 0.927, 0.8673], ["Ga", 0.0495, 0.973, 0.6492], ["O", 0.5142, 0.2369, 0.9575], ["Ga", 0.3481, 0.5398, 0.9171], ["O", 0.0284, 0.4754, 0.8908], ["Zr", 0.8145, 0.9951, 0.5574], ["O", 0.3346, 0.4783, 0.547], ["Ga", 0.4725, 0.1832, 0.6637], ["Ga", 0.8038, 0.7186, 0.5203], ["Ga", 0.2727, 0.5192, 0.6711], ["O", 0.8867, 0.321, 0.851], ["Zr", 0.441, 0.2002, 0.7757], ["O", 0.6211, 0.2379, 0.757], ["O", 0.459, 0.7982, 0.9634], ["Zr", 0.994, 0.3021, 0.9026], ["Zr", 0.8514, 0.7855, 0.8868], ["O", 0.2949, 0.0215, 0.6594], ["Ga", 0.01, 0.2784, 0.7757], ["O", 0.2804, 0.2572, 0.8111], ["O", 0.1077, 0.8993, 0.6024], ["O", 0.7281, 0.724, 0.4715], ["O", 0.462, 0.3876, 0.7897], ["O", 0.7644, 0.0711, 0.8323], ["Ga", 0.0818, 0.6301, 0.9037], ["Zr", 0.2862, 0.0513, 0.5967], ["O", 0.4089, 0.4091, 0.8856], ["O", 0.8818, 0.9175, 0.7704], ["O", 0.5384, 0.1365, 0.8225], ["O", 0.4079, 0.4628, 0.642], ["O", 0.8404, 0.2867, 0.7722], ["Zr", 0.7362, 0.3241, 0.7181], ["O", 0.5473, 0.7789, 0.6358], ["O", 0.9, 0.3817, 0.613], ["Zr", 0.7079, 0.7541, 0.7692], ["Zr", 0.7393, 0.085, 0.6536], ["Ga", 0.5692, 0.4973, 0.6536], ["O", 0.2625, 0.6895, 0.4775], ["O", 0.2443, 0.6641, 0.8914], ["O", 0.3226, 0.5239, 0.7298], ["O", 0.2076, 0.2452, 0.4665], ["O", 0.285, 0.5537, 0.8185], ["Zr", 0.7075, 0.2525, 0.822], ["Ga", 0.6431, 0.3399, 0.5015], ["O", 0.9526, 0.2866, 0.9623], ["Ga", 0.5355, 0.7654, 0.9149], ["O", 0.5538, 0.0304, 0.6683], ["Zr", 0.4374, 0.3724, 0.579], ["O", 0.8999, 0.438, 0.7053], ["O", 0.6906, 0.4382, 0.8331], ["O", 0.5209, 0.0304, 0.8971], ["O", 0.0524, 0.4473, 0.7827], ["Ga", 0.2171, 0.7631, 0.7059], ["O", 0.7937, 0.1468, 0.5995], ["O", 0.0434, 0.5398, 0.4663], ["O", 0.6772, 0.8434, 0.901], ["O", 0.5684, 0.4694, 0.4756], ["O", 0.4925, 0.0666, 0.4697], ["O", 0.7572, 0.3803, 0.5431], ["O", 0.3776, 0.8301, 0.7163], ["Zr", 0.2229, 0.1106, 0.7087], ["O", 0.5649, 0.648, 0.7707], ["O", 0.5092, 0.5989, 0.9096], ["O", 0.6877, 0.6952, 0.5637], ["O", 0.5951, 0.4612, 0.7099], ["O", 0.4331, 0.8232, 0.87], ["O", 0.437, 0.9931, 0.5671], ["O", 0.1934, 0.1291, 0.5532], ["Ga", 0.4851, 0.514, 0.7518], ["O", 0.0867, 0.1376, 0.6508], ["Ga", 0.9444, 0.5782, 0.7357], ["O", 0.8376, 0.6038, 0.781], ["O", 0.6649, 0.8286, 0.7075], ["O", 0.0881, 0.2326, 0.7261], ["Ga", 0.9188, 0.0064, 0.8183], ["O", 0.0464, 0.039, 0.4684], ["O", 0.1488, 0.4111, 0.6633], ["O", 0.7381, 0.9191, 0.6132], ["O", 0.3769, 0.3894, 0.9902], ["O", 0.915, 0.1356, 0.5346], ["O", 0.7131, 0.5875, 0.6475], ["O", 0.8881, 0.3688, 0.4392], ["Ga", 0.1865, 0.138, 0.8405], ["O", 0.9095, 0.6969, 0.6173], ["Zr", 0.6126, 0.9563, 0.844], ["O", 0.7171, 0.2251, 0.4689], ["O", 0.7731, 0.5931, 0.8837], ["Zr", 0.8794, 0.5154, 0.8389], ["O", 0.5466, 0.9011, 0.7873], ["O", 0.1401, 0.2189, 0.8873], ["O", 0.2262, 0.5345, 0.9567], ["O", 0.1222, 0.1299, 0.985], ["Zr", 0.004, 0.3138, 0.6665], ["O", 0.8472, 0.1996, 0.6877], ["O", 0.1041, 0.6567, 0.7388], ["Ga", 0.0282, 0.7555, 0.5802], ["O", 0.8835, 0.8779, 0.4412], ["O", 0.3847, 0.37, 0.4362], ["O", 0.0407, 0.1298, 0.807], ["O", 0.2729, 0.7865, 0.7927], ["O", 0.7288, 0.0649, 0.956], ["O", 0.3195, 0.0484, 0.7605], ["O", 0.6622, 0.2648, 0.8874], ["Ga", 0.035, 0.5144, 0.5215], ["Ga", 0.3476, 0.4006, 0.8336], ["Ga", 0.1936, 0.5437, 0.7702], ["Zr", 0.6349, 0.457, 0.8963], ["Zr", 0.7794, 0.5219, 0.5886], ["O", 0.6507, 0.9655, 0.5342], ["O", 0.1258, 0.6395, 0.552], ["O", 0.8913, 0.9454, 0.6716], ["Zr", 0.7693, 0.7653, 0.6529], ["O", 0.9807, 0.6747, 0.8558], ["O", 0.598, 0.4508, 0.5967], ["O", 0.0268, 0.3486, 0.5341], ["O", 0.6186, 0.6352, 0.9896], ["O", 0.3797, 0.8727, 0.4422], ["O", 0.8755, 0.7233, 0.7098], ["O", 0.5279, 0.2495, 0.5368], ["Ga", 0.6133, 0.1463, 0.9265], ["Ga", 0.9505, 0.8737, 0.7228], ["Ga", 0.358, 0.9787, 0.8989], ["O", 0.8628, 0.8779, 0.9788], ["Zr", 0.5474, 0.8193, 0.5744], ["Ga", 0.3106, 0.7238, 0.8426], ["O", 0.2329, 0.6767, 0.659]]}, "definitions": "The barrier for holes is the channel's valence edge less the insulator's, and that for electrons is the insulator's conduction edge less the channel's. By our own rule, the glass's valence edge passes over one filled level for every 20 anions, which in oxides usually puts it 0.2 to 0.7 eV under the highest, and with nitrogen can put it further. Its conduction edge passes over up to as many empty levels that are spread over fewer than ten atoms.", "run_times": ["r²SCAN and HSE06 on the channel's crystal in our DFT code (8 atoms): 26 s on 16 vCPUs (Intel Xeon).", "melt, quench and vibrations of the glass with PET-MAD, 6 runs (108 atoms): 845 to 2,530 s each on 4 vCPUs (AMD EPYC, Intel Xeon).", "r²SCAN relaxation of the glass in our DFT code, 6 runs (108 atoms): 100 to 278 s each on 16 vCPUs (AMD EPYC, Intel Xeon).", "levels of the glass in our DFT code, once with HSE06 and twice with dielectric-dependent PBE0, 6 runs (108 atoms): 224 to 487 s each on 16 vCPUs (AMD EPYC, Intel Xeon).", "melt and quench of the insulator on the channel with PET-MAD, 10 runs (231 atoms): 720 to 1,363 s each on 16 vCPUs (AMD EPYC, Intel Xeon).", "r²SCAN relaxation of the stack in our DFT code, 10 runs (231 atoms): 115 to 566 s each on 16 vCPUs (AMD EPYC, Intel Xeon)."]}